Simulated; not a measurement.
{"formula": "Ca7Mg2N6", "space_group": "C2/m", "property": "band gap", "method": {"name": "HSE06, without phonons or spin–orbit coupling, but for the values that name the coupling", "program": "dft", "known_error": "In our tests on 150 semiconductors to which it gave 1 to 4 eV, HSE06 missed the measured gap by 0.3 eV on average, and was up to about 1 eV too narrow in ionic ones."}, "notes": ["Coordinates of k are in the reciprocal axes of the conventional cell."], "structure": {"cell": {"a": 6.076, "b": 12.546, "c": 6.393, "beta": 94.23}, "sites": [["Ca", "2a", 0, 0, 0], ["Ca", "4h", 0, 0.123, 0.5], ["Ca", "8j", 0.1515, 0.328, 0.8261], ["Mg", "4i", 0.3786, 0, 0.6721], ["N", "4i", 0.2568, 0, 0.3416], ["N", "8j", 0.2412, 0.3554, 0.1966]], "relaxed_in": "r²SCAN", "starting_structure": "a calculated one from the Alexandria database"}, "values": {"band_gap_eV": 2.12, "gap_type": "indirect", "valence_top_at": "zone-boundary point k = (0, 1, 0.5)", "conduction_bottom_at": "Γ", "least_direct_gap_eV": 2.18, "least_direct_gap_at": "Γ", "band_gap_with_spin_orbit_eV": 2.12}, "ground_state": {"method": "r²SCAN", "program": "dft", "energy_above_hull_meV_per_atom": 81, "band_gap_eV": 1.65, "magnetic_order": "none"}, "notes_on_the_results": {"notes": ["Spin–orbit coupling doesn't change the gap in r²SCAN on this structure, and so is taken not to change HSE06's."]}, "run_times": {"this_property": ["HSE06 single point with band energies (15 atoms, 36 k-points, bands at 4 k-points): 13 s on 16 vCPUs (AMD EPYC).", "r²SCAN+SOC single point with band energies (15 atoms, 36 k-points, with a search for the band edges over many further k-points): 14 s on 16 vCPUs (AMD EPYC).", "Together these used 7.2 vCPU-minutes.", "Of these, the runs added for a study of the band edges with spin–orbit coupling (methods run: r²SCAN+SOC) used 3.7 vCPU-minutes.", "A calculation may also rest on runs that weren't added for it."]}}